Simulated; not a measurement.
{"material": "amorphous Sc₃₈Ta₃₄Zr₂₈ oxide", "family": "amorphous high-κ oxides", "design": {"base": "Ta", "second": "Zr", "second_percent": 28, "third": "Sc", "third_percent": 38, "fourth": null, "fourth_percent": 0, "nitrogen": 0}, "nominal_atomic_percent": {"O": 66.44, "Sc": 12.75, "Ta": 11.41, "Zr": 9.4}, "method": "One cell of this glass, which learned potentials quenched from the melt and DFT then relaxed. One cell's values scatter about the glass's. Springs kept the hot anions from pairing. So fast a quench leaves more disorder than a real glass has, and the composition may really crystallise or unmix. VASP then calculated the cells in r²SCAN+rVV10 at one k-point, without spin. A cell counts as relaxed if no force is over 0.15 eV/Å. A learned potential proposes how the ions follow a strain or a field, and directions in which it slides are pinned. That can leave one cell's modulus a fifth too high. The moduli are Voigt's averages, an upper bound. Neighbours are counted within 1.32 times the cation's usual distance to its three nearest anions, and their means are over the cations. The mean bond length averages each kind of bond's median. The formation energy is from the elements' crystals and molecules, whose runs had their own cutoff and k-meshes, with no correction. The electrons' responses are plain r²SCAN's. The spectrum is of independent electrons on a finer mesh, with the empty bands raised by HSE06's shift. Tauc's line is fitted where α is 30,000 to 200,000 per cm, and no gap is given where it ends well below the cells' lowest transitions. The index is at 633 nm, from ε∞ in a finite field, with that spectrum's dispersion.", "check_against_measurements": {"summary": "Against measurements on dense films and bulk glasses of oxides and oxynitrides, this method's mean error, and its root-mean-square error in a change, were: density 1% low and 5% (45 cases); Young's modulus 18% low and 21% (29 cases); index 1% high and 3% (34 cases); dielectric constant κ 3% low and 37% (76 cases); Tauc gap 13% low and 23% (31 cases, and 1 with no value). Over amorphous materials of all sorts, they were 1% high and 2% for 50 bond lengths, and 1% high and 13% for 53 coordination numbers. No formation energy or thermal conductivity was compared.", "properties": {"density": {"bar": "met", "least_change_taken_as_resolved": "12%"}, "Young's modulus": {"bar": "missed, with an error in a change of 21% (23% among films), against a bar of 11% and 64% for predicting no change", "least_change_taken_as_resolved": "26%"}, "refractive index": {"bar": "missed, with an error in a change of 4.1% among films, against a bar of 3.5% and 19% for predicting no change", "least_change_taken_as_resolved": "7%"}, "dielectric constant κ": {"bar": "missed, with an error in a change of 37% (45% among films), against a bar of 15% and 90% for predicting no change", "least_change_taken_as_resolved": "57%"}, "Tauc gap": {"bar": "missed, with an error in a change of 23%, against a bar of 9% and 39% for predicting no change", "least_change_taken_as_resolved": "26%"}, "mean bond length": {"bar": "missed, with an error in a change of 2.7% among films, against a bar of 2% and 22% for predicting no change", "least_change_taken_as_resolved": "4%"}, "mean coordination number": {"bar": "missed, with an error in a change of 13% (15% among films), against a bar of 10% and 69% for predicting no change", "least_change_taken_as_resolved": "17%"}}}, "atoms_in_the_cell": {"O": 65, "Sc": 13, "Ta": 11, "Zr": 9}, "density_g_per_cm3": 6.178, "youngs_modulus_gpa": 128.089, "mean_coordination": 6.273, "mean_bond_length_angstrom": 2.082, "formation_energy_ev_per_atom": -3.495, "static_dielectric_constant": 23.468, "refractive_index": 2.166, "tauc_gap_ev": 4.943, "bulk_modulus_gpa": 115.547, "shear_modulus_gpa": 48.694, "electronic_dielectric_constant": 4.52, "hse06_gap_between_levels_at_gamma_ev": 5.09, "failures": [], "structure_from_the_learned_potential": {"cubic_cell_side_angstrom": 10.621, "positions_angstrom": {"O": [[5.922, 3.049, 5.298], [3.762, 1.226, 4.89], [5.095, 5.394, 6.676], [2.564, 5.88, 7.151], [3.013, 6.454, 4.386], [10.079, 10.234, 7.314], [3.169, 3.847, 5.065], [0.105, 4.583, 8.52], [9.069, 7.241, 3.518], [1.795, 10.368, 3.87], [4.244, 7.199, 1.841], [6.197, 3.474, 0.584], [3.891, 8.831, 10.173], [3.862, 4.546, 2.452], [9.802, 9.467, 2.409], [10.361, 1.477, 4.497], [7.431, 9.321, 1.271], [6.87, 1.25, 8.846], [2.023, 5.617, 0.949], [7.887, 8.939, 5.318], [1.232, 1.407, 9.581], [9.552, 10.568, 9.825], [1.128, 9.46, 0.289], [3.94, 9.307, 4.731], [8.622, 3.938, 2.776], [8.179, 1.474, 1.218], [7.591, 9.434, 8.097], [0.849, 3.475, 0.484], [5.315, 3.309, 8.562], [4.144, 0.767, 8.792], [7.353, 6.953, 6.824], [6.368, 8.063, 9.646], [2.695, 2.233, 2.874], [9.251, 7.889, 10.036], [2.952, 10.517, 1.619], [8.994, 3.721, 10.505], [0.537, 6.416, 4.97], [2.07, 9.674, 8.55], [2.702, 3.566, 8.31], [5.377, 9.605, 2.623], [0.219, 1.251, 1.781], [1.357, 7.261, 9.541], [1.046, 4.27, 3.254], [5.772, 7.105, 4.54], [8.74, 5.522, 5.197], [5.319, 1.428, 2.746], [5.515, 0.081, 6.701], [8.114, 1.1, 6.428], [1.596, 8.15, 2.518], [3.571, 2.458, 0.288], [9.668, 7.618, 7.528], [4.743, 8.556, 7.516], [1.856, 1.278, 6.645], [9.703, 5.917, 1.357], [7.55, 3.803, 7.043], [7.899, 0.594, 3.631], [7.756, 5.676, 9.419], [0.766, 3.667, 6.0], [5.652, 0.421, 0.246], [7.03, 6.657, 1.397], [2.294, 8.479, 6.503], [9.606, 2.208, 8.479], [5.953, 4.797, 3.607], [10.45, 8.826, 5.134], [4.038, 6.147, 9.33]], "Sc": [[6.368, 2.039, 6.875], [0.391, 5.357, 10.36], [2.459, 7.587, 0.778], [5.72, 8.232, 0.936], [9.248, 1.979, 2.949], [1.708, 2.062, 4.774], [10.06, 1.9, 10.611], [8.806, 4.12, 8.51], [4.634, 3.053, 3.804], [9.277, 10.561, 5.231], [3.393, 10.523, 6.567], [8.81, 7.86, 1.584], [5.875, 8.7, 5.776]], "Ta": [[5.269, 2.223, 10.196], [3.902, 0.081, 3.308], [0.854, 10.072, 2.116], [2.22, 3.75, 1.769], [9.075, 7.473, 5.581], [4.609, 6.189, 3.37], [8.635, 0.5, 8.197], [4.116, 4.775, 8.123], [6.884, 0.342, 2.039], [1.905, 5.113, 5.569], [7.906, 7.417, 8.687]], "Zr": [[7.723, 4.775, 1.006], [1.035, 2.632, 7.921], [2.739, 0.22, 10.175], [6.747, 4.962, 5.601], [1.766, 8.295, 4.627], [3.008, 7.77, 8.3], [9.906, 5.407, 3.393], [0.111, 9.021, 8.963], [5.672, 9.934, 8.797]]}}, "structure_relaxed_by_dft": {"cubic_cell_side_angstrom": 10.604, "positions_angstrom": {"O": [[5.965, 3.025, 5.246], [3.778, 1.227, 4.901], [5.095, 5.36, 6.645], [2.579, 5.862, 7.137], [3.014, 6.436, 4.368], [10.068, 10.233, 7.303], [3.181, 3.827, 5.062], [0.084, 4.589, 8.5], [9.06, 7.236, 3.517], [1.793, 10.365, 3.868], [4.217, 7.208, 1.835], [6.183, 3.461, 0.567], [3.879, 8.817, 10.152], [3.858, 4.537, 2.433], [9.772, 9.472, 2.398], [10.343, 1.471, 4.494], [7.41, 9.3, 1.276], [6.848, 1.245, 8.839], [2.014, 5.601, 0.953], [7.866, 8.912, 5.327], [1.221, 1.385, 9.557], [9.526, 10.561, 9.816], [1.13, 9.456, 0.282], [3.912, 9.289, 4.741], [8.611, 3.941, 2.775], [8.167, 1.481, 1.224], [7.59, 9.41, 8.09], [0.855, 3.471, 0.45], [5.296, 3.279, 8.529], [4.138, 0.763, 8.766], [7.385, 6.897, 6.829], [6.354, 8.051, 9.634], [2.711, 2.208, 2.88], [9.249, 7.888, 10.025], [2.949, 10.481, 1.62], [8.981, 3.715, 10.498], [0.542, 6.406, 4.956], [2.088, 9.667, 8.515], [2.686, 3.567, 8.342], [5.375, 9.597, 2.664], [0.228, 1.272, 1.791], [1.358, 7.25, 9.529], [1.067, 4.242, 3.254], [5.766, 7.092, 4.534], [8.751, 5.501, 5.182], [5.311, 1.432, 2.717], [5.505, 0.077, 6.685], [8.087, 1.095, 6.415], [1.569, 8.141, 2.514], [3.556, 2.436, 0.294], [9.668, 7.622, 7.521], [4.731, 8.538, 7.481], [1.859, 1.291, 6.636], [9.678, 5.92, 1.349], [7.52, 3.788, 7.041], [7.884, 0.586, 3.633], [7.747, 5.678, 9.448], [0.769, 3.661, 5.995], [5.634, 0.387, 0.239], [6.988, 6.653, 1.425], [2.261, 8.432, 6.505], [9.576, 2.217, 8.469], [5.954, 4.785, 3.584], [10.433, 8.82, 5.119], [4.056, 6.136, 9.322]], "Sc": [[6.337, 2.027, 6.842], [0.38, 5.367, 10.336], [2.449, 7.579, 0.782], [5.7, 8.22, 0.931], [9.226, 1.987, 2.959], [1.701, 2.064, 4.765], [10.033, 1.909, 0.0], [8.769, 4.12, 8.508], [4.64, 3.053, 3.789], [9.251, 10.54, 5.216], [3.372, 10.518, 6.594], [8.79, 7.857, 1.589], [5.83, 8.719, 5.721]], "Ta": [[5.267, 2.2, 10.158], [3.886, 0.098, 3.311], [0.849, 10.069, 2.114], [2.23, 3.722, 1.737], [9.071, 7.455, 5.577], [4.614, 6.176, 3.344], [8.617, 0.509, 8.182], [4.108, 4.769, 8.104], [6.866, 0.345, 2.038], [1.91, 5.101, 5.545], [7.906, 7.411, 8.677]], "Zr": [[7.695, 4.771, 1.015], [1.02, 2.644, 7.921], [2.741, 0.22, 10.164], [6.759, 4.949, 5.584], [1.767, 8.288, 4.62], [3.008, 7.744, 8.285], [9.908, 5.405, 3.373], [0.122, 9.023, 8.944], [5.668, 9.9, 8.778]]}}, "run_times": ["melt and quench on the learned potential PET-MAD-S 1.6 (with VASP's single points, to correct its pressure), 6 runs (98 to 101 atoms): 6,114 to 7,599 s each on 4 vCPUs (AMD EPYC).", "r²SCAN+rVV10 relaxation in VASP, 6 runs (98 to 101 atoms): 369 to 1,261 s each on 16 vCPUs (AMD EPYC).", "r²SCAN response to a field in VASP, 4 runs (98 to 101 atoms): 1,568 to 2,919 s each on 16 vCPUs (AMD EPYC, Intel Xeon).", "r²SCAN+rVV10 force constants in VASP, 4 runs (98 to 101 atoms): 530 to 969 s each on 16 vCPUs (AMD EPYC).", "r²SCAN+rVV10 elastic constants in VASP, 6 runs (98 to 101 atoms): 953 to 1,431 s each on 16 vCPUs (AMD EPYC).", "HSE06 levels in VASP, 4 runs (98 to 101 atoms): 218 to 714 s each on 16 vCPUs (AMD EPYC).", "r²SCAN optical spectrum in VASP, 4 runs (98 to 101 atoms): 467 to 1,326 s each on 16 vCPUs (AMD EPYC)."]}